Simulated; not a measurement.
{"material": "amorphous Sb₃₂Te₆₈", "family": "selector and phase-change alloys", "design": {"base": "Te", "second": "Sb", "second_percent": 32, "third": null, "third_percent": 0, "fourth": null, "fourth_percent": 0}, "nominal_atomic_percent": {"Sb": 32.0, "Te": 68.0}, "method": "A learned potential (a NEP) cooled 6 melts of about 100 atoms (starting temperature 1200 K) at 2.1 to 6.3 K/ps, under 0.3 GPa, and another, PET-MAD, annealed them. r²SCAN+rVV10 then relaxed each glass's atoms and volume at 0 K. The melts were cooled under a load, which was chosen to bring six trial glasses near their measured densities. So fast a quench leaves more disorder than a real glass has, and the composition may really crystallise or unmix. VASP then calculated the cells in r²SCAN+rVV10 at one k-point, without spin. A cell counts as relaxed if no force is over 0.15 eV/Å. A learned potential proposes how the ions follow a strain or a field, and directions in which it slides are pinned. That can leave one cell's modulus a fifth too high. The moduli are Voigt's averages, an upper bound. Neighbours are counted within 0.4 Å of the sum of their covalent radii but not across four-membered rings, and their means are over the atoms. The mean bond length averages each kind of bond's median. The formation energy is from the elements' crystals and molecules, whose runs had their own cutoff and k-meshes, with no correction. The electrons' responses are plain r²SCAN's. The spectrum is of independent electrons on a finer mesh, with the empty bands raised by HSE06's shift. Tauc's line is fitted where α is 100,000 to 400,000 per cm. The index is at 1550 nm, from that spectrum alone. The index leaves out the defects' absorption, below the Tauc gap or under 0.25 eV in r²SCAN. A nearly gapless cell's index can be a fifth from the others'.", "check_against_measurements": {"summary": "Against measurements on chalcogenide films and glasses, this method's mean error, and its root-mean-square error in a change, were: density 3% low and 4% (32 cases, and 1 with no value); Young's modulus 14% low and 20% (32 cases); index 7% high and 11% (18 cases); dielectric constant κ 4% high and 24% (8 cases, and 2 with no value); Tauc gap 22% low and 29% (27 cases). Over amorphous materials of all sorts, they were 1% high and 2% for 50 bond lengths, and 1% high and 13% for 53 coordination numbers. Between like materials the Tauc gap did no better than predicting no change. There were too few cases to judge dielectric constant κ. No formation energy or thermal conductivity was compared.", "properties": {"density": {"bar": "met", "least_change_taken_as_resolved": "10%"}, "Young's modulus": {"bar": "missed, with an error in a change of 20%, against a bar of 13% and 44% for predicting no change", "least_change_taken_as_resolved": "22%"}, "refractive index": {"bar": "missed, with an error in a change of 11%, against a bar of 3.5% and 22% for predicting no change", "least_change_taken_as_resolved": "13%"}, "mean bond length": {"bar": "missed, with an error in a change of 2.7% among films, against a bar of 2% and 22% for predicting no change", "least_change_taken_as_resolved": "4%"}, "mean coordination number": {"bar": "missed, with an error in a change of 13% (15% among films), against a bar of 10% and 69% for predicting no change", "least_change_taken_as_resolved": "17%"}}, "failed": {"Tauc gap, between like materials": "an error in a change of 29%, against a bar of 9% and 24% for predicting no change"}}, "remarks": ["Tauc's line is fitted to the cells' mean r²SCAN spectrum of independent electrons, raised by that much, where α is 100,000 to 400,000 cm⁻¹."], "caution": "Some of these results are doubtful; see the notes after them.", "density_g_per_cm3": {"mean": 5.894, "standard_error": 0.021, "cells": 5}, "youngs_modulus_gpa": {"mean": 20.818, "standard_error": 0.463, "cells": 4}, "refractive_index": {"mean": 5.109, "standard_error": 0.05, "cells": 3}, "tauc_gap_ev": {"mean": 0.608, "standard_error": 0.041, "cells": 3}, "mean_coordination": {"mean": 2.624, "standard_error": 0.024, "cells": 5}, "mean_bond_length_angstrom": {"mean": 2.902, "standard_error": 0.008, "cells": 5}, "formation_energy_ev_per_atom": {"mean": 0.018, "standard_error": 0.002, "cells": 5}, "reuss_lower_bound_on_youngs_modulus_gpa": 17.604, "neighbours": {"Sb": {"Sb": {"number": 0.075, "median_distance_angstrom": 2.946}, "Te": {"number": 3.312, "median_distance_angstrom": 2.914}}, "Te": {"Sb": {"number": 1.559, "median_distance_angstrom": 2.914}, "Te": {"number": 0.706, "median_distance_angstrom": 2.843}}}, "spectrum": {"note": "Near and below the gap it includes the defect states that so fast a quench leaves.", "photon_energy_ev": [0.1, 0.6, 1.1, 1.6, 2.1, 2.6, 3.1, 3.6], "epsilon_2": [0.0, 8.215, 10.481, 19.525, 25.087, 24.199, 19.45, 14.906]}, "notes_on_the_results": {"remarks": ["5 of the 6 melts showed Bragg peaks at first, and ended amorphous only when cooled again, faster.", "1 of the 6 melts ended with crystallites or stacked layers, and is left out.", "Cell 1 gave no response to a field. Its gap in r²SCAN is under 0.25 eV, which is too narrow for a finite field.", "Cell 2 gave no response to a field. Its gap in r²SCAN is under 0.25 eV, which is too narrow for a finite field.", "Cell 2 gave no elastic constants. The learned potential, which proposes the ions' moves, kept sliding into other minima.", "HSE06's highest filled and lowest empty levels at Γ, which may be a defect's, lie 0.23, 0.26, 0.78 eV apart in the cells. It puts the six levels on each side of the gap 0.25 eV further apart, on average, than r²SCAN does.", "The cells' own indices are 5.020, 5.136, 5.188, and those cells' mean density is 5.897 g/cm³.", "These cells' mean spectrum absorbs at the index's wavelength (α is about 50,000 cm⁻¹), so that figure is the real part."]}, "run_times": ["melt and quench on a learned NEP in LAMMPS, and an anneal on PET-MAD-S 1.6, 6 runs (100 atoms): 1,318 to 1,480 s each on 4 vCPUs (AMD EPYC).", "r²SCAN+rVV10 relaxation in VASP, 5 runs (100 atoms): 1,252 to 2,969 s each on 16 vCPUs (AMD EPYC).", "r²SCAN response to a field in VASP, with no result, 2 runs: 72 to 176 s each on 16 vCPUs (AMD EPYC, Intel Xeon).", "r²SCAN+rVV10 elastic constants in VASP, 4 runs (100 atoms): 1,216 to 1,924 s each on 16 vCPUs (Intel Xeon).", "HSE06 levels in VASP, 3 runs (100 atoms): 172 to 402 s each on 16 vCPUs (AMD EPYC, Intel Xeon).", "r²SCAN optical spectrum in VASP, 3 runs (100 atoms): 652 to 913 s each on 16 vCPUs (AMD EPYC, Intel Xeon).", "r²SCAN+rVV10 elastic constants in VASP, with no result: 255 s on 16 vCPUs (Intel Xeon).", "r²SCAN response to a field in VASP (100 atoms): 7,541 s on 16 vCPUs (AMD EPYC).", "r²SCAN+rVV10 force constants in VASP (100 atoms): 797 s on 16 vCPUs (AMD EPYC)."]}